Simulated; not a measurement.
{"formula": "MgHgZn2S4", "space_group": "I-42m", "property": "point defect", "of": {"defect": "Mg on Zn's site"}, "method": {"name": "HSE06 supercell at one k-point, with the atoms held where r²SCAN left them after a search in PBEsol, and corrected for its size", "program": "VASP 6.6.1, with our DFT code for the band gap and the permittivities, and pydefect 0.10.1 for the correction"}, "notes": ["VASP then ran HSE06 on one of the defect's structures and on the perfect cell, with the atoms held. Those are the states that were stable in r²SCAN or might become so, and the hybrid hasn't tested any other charge. The valence-band top is the perfect cell's highest level, moved by r²SCAN's step from its k-point to the true top, and the gap of 2.7 eV is HSE06's by our DFT code. These values leave out spin–orbit coupling, which hardly changes the ground state's gap.", "An electron that might trap itself beside it wasn't sought. Only the nearest neighbours are listed, so longer bonds may be left out.", "The remaining notes are on the crystal's structure and ground state.", "The gap in r²SCAN is typically 20 to 30% too narrow, by our tests."], "caution": "Some of these results are doubtful; see the notes after them.", "structure": {"cell": {"a": 5.544, "c": 11.337}, "sites": [["Mg", "2a", 0, 0, 0], ["Hg", "2b", 0, 0, 0.5], ["Zn", "4d", 0, 0.5, 0.25], ["S", "8i", 0.2406, 0.2406, 0.1358]], "relaxed_in": "r²SCAN", "starting_structure": "a calculated one from the Alexandria database"}, "values": {"host_band_gap_eV": 2.68, "stable_charges": [0], "transition_levels": []}, "ground_state": {"method": "r²SCAN", "program": "our DFT code", "energy_above_hull_meV_per_atom": 31, "magnetic_order": "none"}, "notes_on_the_results": {"notes": ["Charges from +2 to −2 were calculated, in a supercell of 48 atoms whose images lie 10.4 Å apart. There, at one mean-value k-point, away from Γ, VASP relaxed 16 defect structures with PBEsol, and then, with r²SCAN, the best at each charge that the defect held. A relaxation stops, often at its first step in the second functional, once it is predicted to gain under 4 meV more in the first or 8 meV in the second, and that gain is counted. One that runs out of steps may have up to 50 meV left. The size correction (after Kumagai and Oba) uses a static permittivity of 9.9.", "The defect is neutral at every Fermi level, with no level found in the gap. No positive state was found to be stable in the gap. No negative state was found to be stable in the gap.", "Counting from the valence-band top, the study from r²SCAN's energies, in the same gap, has no level in the gap.", "At a charge of 0, it has 4 S at 2.45 Å, where Zn had 4 S at 2.35 Å.", "HSE06 often makes so wide a gap too narrow, by a few tenths of an eV or, in the widest, by over 2 eV, so levels may lie further from one edge or both than is given, and one just inside the true gap may be missed."], "on_the_method": {"known_error": "This sort of defect wasn't checked systematically, but donors' levels deeper than 0.1 eV were 0.3 eV from measured ones on average, and anion vacancies' 0.5 eV."}}, "run_times": {"this_property": ["Our DFT code, r²SCAN single point (8 atoms, 75 k-points): 6 s on 4 vCPUs (AMD EPYC).", "Our DFT code, HSE06 single point (8 atoms, 75 k-points): 24 s on 16 vCPUs (AMD EPYC).", "Our DFT code, r²SCAN single point with band energies (8 atoms, 147 k-points, bands at 4 k-points): 8 s on 4 vCPUs (AMD EPYC).", "Our DFT code, r²SCAN DFPT Γ-point phonons, permittivity and Born charges with their ground state (8 atoms, 5×5×5 k-mesh, further k-points of its own for the field's response): 35 s on 16 vCPUs (AMD EPYC).", "pydefect, finite-size charge corrections, 15 runs: 2 to 4 s each on 4 vCPUs (AMD EPYC), summing to 40 s.", "Its runs, timed or not, include those on the perfect crystal, and the semilocal search for the defect's structures."]}}